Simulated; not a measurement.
{"formula": "Y3Pd12Ag", "space_group": "P4/mmm", "property": "Bader charges", "method": {"name": "r²SCAN, with Bader's analysis of the density", "program": "our DFT code", "known_error": "In our tests on over 100 crystals, our DFT code's and VASP's mean charges of an element differed by 0.01 e in the median, and by about 0.3 e at most, in perchlorates, where our DFT code's match a calculation with all the electrons."}, "notes": ["Sites are numbered by element in the order of the structure's list, and are given only where an element's atoms differ by 0.05 e or more.", "A Bader charge is not an oxidation state: in a salt it's usually smaller, and in an alloy it also counts how the atoms share the space.", "Our own script averages the atoms' charges, and gives any maximum of the density on a bond between two like atoms of a non-metal or metalloid to those atoms.", "Electrons between the atoms, as in an electride, count as an atom's unless the density has a maximum there."], "values": {"mean_charges_e": {"Y": 1.74, "Pd": -0.45, "Ag": 0.16}, "charges_of_unlike_sites_e": {"Pd1": -0.57, "Pd2": -0.1, "Pd3": -0.55, "Pd4": -0.56, "Pd5": -0.34}, "mean_basin_volumes_Å3": {"Y": 13.1, "Pd": 17.8, "Ag": 15.4}}, "structure": {"cell": {"a": 4.075, "c": 16.159}, "sites": [["Y", "1a", 0, 0, 0], ["Y", "2g", 0, 0, 0.255], ["Pd", "1c", 0.5, 0.5, 0], ["Pd", "1d", 0.5, 0.5, 0.5], ["Pd", "2h", 0.5, 0.5, 0.254], ["Pd", "4i", 0, 0.5, 0.1269], ["Pd", "4i", 0, 0.5, 0.3806], ["Ag", "1b", 0, 0, 0.5]], "relaxed_in": "r²SCAN", "starting_structure": "a calculated one from the Alexandria database"}, "ground_state": {"method": "r²SCAN", "program": "our DFT code", "energy_above_hull_meV_per_atom": 14, "magnetic_order": "none"}, "run_times": {"this_property": ["Our DFT code, r²SCAN single point with Bader charges (16 atoms, 768 k-points): 45 s on 16 vCPUs (Intel Xeon)."]}}